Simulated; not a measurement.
{"formula": "VF5", "space_group": "P2_12_12_1", "property": "Bader charges", "method": {"name": "r²SCAN+rVV10, with Bader's analysis of the density", "program": "our DFT code", "known_error": "In our tests on over 100 crystals, our DFT code's and VASP's mean charges of an element differed by 0.01 e in the median, and by about 0.3 e at most, in perchlorates, where our DFT code's match a calculation with all the electrons."}, "notes": ["Sites are numbered by element in the order of the structure's list, and are given only where an element's atoms differ by 0.05 e or more.", "A Bader charge is not an oxidation state: in a salt it's usually smaller, and in an alloy it also counts how the atoms share the space.", "Our own script averages the atoms' charges, and gives any maximum of the density on a bond between two like atoms of a non-metal or metalloid to those atoms.", "The remaining notes are on the crystal's structure and ground state.", "The gap of a halide in r²SCAN+rVV10 is typically 25 to 35% too narrow, by our tests."], "caution": "The crystal's structure or ground state is in some doubt; see the notes after the results.", "structure": {"cell": {"a": 4.721, "b": 5.187, "c": 12.226}, "sites": [["V", "4a", 0.2781, 0.1272, 0.3934], ["F", "4a", 0.0308, 0.814, 0.0382], ["F", "4a", 0.1307, 0.8644, 0.4582], ["F", "4a", -0.0998, 0.5936, 0.2265], ["F", "4a", -0.0797, 0.0299, 0.8559], ["F", "4a", 0.0946, 0.5672, 0.8642]], "relaxed_in": "r²SCAN+rVV10", "starting_structure": "a calculated one from the Materials Project"}, "values": {"mean_charges_e": {"V": 2.61, "F": -0.52}, "charges_of_unlike_sites_e": {"F1": -0.66, "F2": -0.49, "F3": -0.47, "F4": -0.48, "F5": -0.51}, "mean_basin_volumes_Å3": {"V": 5.9, "F": 13.8}}, "ground_state": {"method": "r²SCAN+rVV10", "program": "our DFT code", "energy_above_hull_meV_per_atom": 0, "magnetic_order": "none"}, "notes_on_the_results": {"notes": ["The remaining notes are on the crystal's structure and ground state.", "The crystal's relaxation moved far from the starting structure."]}, "run_times": {"this_property": ["Our DFT code, r²SCAN+rVV10 single point with Bader charges (24 atoms, 144 k-points): 20 s on 16 vCPUs (AMD EPYC)."]}}